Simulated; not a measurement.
{"formula": "Sr2FeMoO6", "space_group": "C2/m", "property": "magnetic ground state among collinear orders", "method": {"name": "r²SCAN+U (U = 2.5 eV on Fe and 2.7 eV on Mo)", "program": "dft", "known_error": "On oxides and halides with a U in our tests, it told rightly whether a magnet has a net moment or is an antiferromagnet in 158 of 184, missed measured ordered moments by 0.3 μB on average, and gave an order to 10 of 11 that really have none."}, "notes": ["The moments are spins alone, and a site's is that within a sphere whose radius is about 0.4 of its atom's shortest bond. That holds only a third to three quarters of a 4d or 5d ion's spin.", "A label such as O1 counts that element's sites, in the structure's order.", "The crystal's structure is within 0.1 Å of space group I4/m.", "A real form can lie above another if it is made at high pressure or temperature. DFT can also misrank two forms, as r²SCAN puts rutile above anatase, and hcp Co above bcc.", "With a U, an order of the d orbitals can distort a crystal far more than it really does."], "caution": "Some of these results are doubtful; see the notes after them.", "values": {"magnetic_order": "ferrimagnetic", "kind_of_order_is_decided_in_this_method": true, "net_moment_μB_per_formula_unit": 4.0, "magnetisation_T": 0.38, "site_moments_μB": {"Fe": 3.95, "Mo": -0.46, "O1": 0.09, "O3": 0.09, "O2": 0.1}, "spin_polarisation_at_fermi_level_percent": -100, "whole_band_gap_of_the_insulating_spin_eV": 2.94, "list_of_orders_from_another_structure_or_filling": [{"order": "parallel spins on Fe with Mo opposed", "energy_meV_per_magnetic_atom": 0}, {"order": "spins opposed in half of the Fe–Fe pairs at 5.55 Å and 1/5 at 5.60 Å", "energy_meV_per_magnetic_atom": 42}, {"order": "spins opposed in all of the Fe–Fe pairs at 5.55 Å and 3/5 at 5.60 Å", "energy_meV_per_magnetic_atom": 56}, {"order": "spins opposed in all of the Fe–Fe pairs at 5.55 Å and 2/5 at 5.60 Å", "energy_meV_per_magnetic_atom": 84}]}, "measured": ["The measured magnetic order is ferrimagnetic, with small Mo moments opposite to those of Fe, by neutron diffraction, on a powder, for the crystal whose published structure has space group I4/mmm (quoted by Ziese, arXiv:cond-mat/0111263, 2001).", "The measured net moment is 3.8 ± 0.1 μB per formula unit, with Fe on 4.7% of the Mo sites, at 5 K, by SQUID magnetometry, on a polycrystal, for the crystal whose published structure has space group I4/mmm (Yasukawa et al., arXiv:cond-mat/0305679, 2003).", "Another published value of the net moment is about 4 μB per formula unit, at 10 K, by SQUID magnetometry, on a film, for the crystal whose published structure has space group I4/mmm (Westerburg et al., arXiv:cond-mat/0001398, 2000).", "A real order can be non-collinear, or repeat over a longer distance than any of the few arrangements that are calculated.", "A measured moment includes the orbital part, which a calculation without spin–orbit coupling leaves out.", "Measured on Sr2FeMoO6 (tetragonal double perovskite, I4/m): saturation magnetisation 0.251 T (room-temperature value implied).", "Measured on Sr2FeMoO6 (I4/m): saturation magnetisation 0.25 T (298 K).", "Measured on Sr2FeMoO6 (orthorhombic): saturation magnetisation 0.25 T.", "Measured on Sr2FeMoO6 (tetragonal double perovskite, I4/m): saturation moment per atom 0.34 μB (ceramic, SQUID magnetometry).", "Measured on Sr2FeMoO6 (I4/m): saturation moment per atom 0.345 μB (polycrystal, 8 K, SQUID magnetometry).", "Measured on Sr2FeMoO6 (B-site ordered tetragonal double perovskite, I4/m): saturation moment per atom 0.38 μB (ceramic, 5 K, SQUID magnetometry)."], "structure": {"cell": {"a": 7.814, "b": 8.009, "c": 5.522, "beta": 134.58}, "sites": [["Sr", "4g", 0, 0.2508, 0], ["Fe", "2c", 0, 0, 0.5], ["Mo", "2d", 0, 0.5, 0.5], ["O", "4h", 0, 0.2521, 0.5], ["O", "4i", 0.2201, 0, 0.4266], ["O", "4i", 0.2873, 0, 0.0046]], "relaxed_in": "r²SCAN+U (U = 2.5 eV on Fe and 2.7 eV on Mo)", "starting_structure": "a measured one from the Crystallography Open Database"}, "ground_state": {"method": "r²SCAN+U", "program": "dft", "energy_above_hull_meV_per_atom": 6}, "notes_on_the_results": {"notes": ["By their coarse meshes of k-points, the list's energies can be several meV off.", "The runs in the list of orders had another structure, spin state or filling of the orbitals than the ground state, so their energies don't measure the coupling of its spins.", "The polarisation is averaged over about 0.1 eV, and is negative since it favours the minority spin.", "An atom of Fe has a shortest bond of 2.01 Å, against 1.86 in the starting structure. So it may have ended in a higher spin state than the real crystal's, and then the structure, moments and gap aren't the real one's.", "The crystal's relaxation began in space group I4/mmm with 10 atoms in the primitive cell, and didn't keep that symmetry.", "The crystal lies 6 meV per atom above another structure of this formula, one from our own calculations in space group P2_1/c.", "The pairs that O bridges at over 140° are Fe–O–Mo at 3.91 to 4.00 Å (163 to 180°), all opposed.", "This is the lowest state found from eight collinear starts. The list's distances and energies, per Fe, are from rougher runs with fewer k-points, on the structure to which parallel spins first relaxed. With the two compared states relaxed and with the full k-points, the best other state whose large spins aren't parallel lies 10.3 meV per Fe higher. The gap depends on the magnetic order: on the k-points of the final runs in r²SCAN+U, an order with opposed spins at +10.3 meV per Fe has a gap of about 0.5 eV, where the given order has none. The list leaves out further states, from +85 up.", "Parallel spins gain 55 meV per Fe by a distortion that changes the crystal's symmetry, to which an opposed order led, and the comparison allows for that.", "The electrons with a U may settle in several states, and this is the lowest that a search found in this cell. The orbitals with a U have less symmetry than the starting structure, and the atoms were free to follow. A run that starts from free atoms' orbitals, with high parallel spins, ends instead in another metallic state. Before DFT's relaxation, which may have begun from a structure that a learned potential had relaxed, that lies 18 meV per atom above the lowest state that a search of the orbitals finds.", "It is a half-metal, with its gap in the majority spin.", "The crystal comes out as a metal with its U, which suits insulators: a U favours moments, and an order of charges or orbitals that would open a gap can be missed."]}}